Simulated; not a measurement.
{"formula": "Cu2AuSi", "space_group": "Pmm2", "property": "optical response and colour of a metal", "method": {"name": "r²SCAN", "program": "dft", "known_error": "In our tests on 21 metals, its reflectance near 633 nm missed the measured one by 4 percentage points in the median, but by 19 to 28 in copper, TiN and AuAl₂, and in an earlier test by 38 in VN."}, "notes": ["The spectrum is that of independent particles, without local fields or spin–orbit coupling. The free electrons' damping isn't calculated, but taken as 0.1 eV. The transitions between bands are smeared by 0.1 eV, and their lifetimes, which would smooth peaks and dips, are left out.", "A reflectance is a flat surface's at normal incidence, and the colour is that of its mirror reflection in daylight. They and ε are means over polarisations. The film is free-standing and has that mean ε, and the sunlight is AM1.5G. The sphere is far smaller than the wavelength, and a value for a range is a mean over photon energy.", "r²SCAN puts the filled d bands of Cu and Au too high, so any transitions from them begin too low, in a true metal by some tenths of an eV.", "The lowest plasmon is taken as the first energy at which ε₁ rises through zero with an ε₂ under 2, or under 5 if that zero is sharp. The strongest peak of energy loss can lie far higher. Over 8 eV ε₁ often grazes zero, so the plasmon can be many eV wide, and another zero could have counted. Its energy hasn't been tested against measurement."], "structure": {"cell": {"a": 2.864, "b": 4.109, "c": 4.621}, "sites": [["Cu", "1a", 0, 0, 0], ["Cu", "1b", 0, 0.5, 0.3001], ["Au", "1c", 0.5, 0, 0.5122], ["Si", "1d", 0.5, 0.5, 0.8626]], "relaxed_in": "r²SCAN", "starting_structure": "a calculated one from the Alexandria database"}, "values": {"unscreened_plasma_energy_of_free_electrons_eV": 7.3, "least_unscreened_plasma_energy_over_polarisations_eV": 7.07, "polarisation_of_plasmon_and_onset": "none, as they are those of the mean ε", "lowest_plasmon_eV": 14.83, "interband_onset_eV": null, "reflectance_percent": {"450 nm": 53, "550 nm": 63, "633 nm": 74, "650 nm": 74}, "permittivity_at_633_nm": {"ε1": -16, "ε2": 15}, "interband_ε2": {"0.5 eV": 27, "0.75 eV": 27, "1 eV": 29, "1.25 eV": 36, "1.5 eV": 31, "2 eV": 13, "3 eV": 12, "5 eV": 7.0}, "plasmonic_quality_−ε1/ε2_at_633_nm": 1.1, "colour_CIELAB": {"L*": 84, "a*": 5, "b*": 10, "C*": 11}, "sunlight_absorbed_by_an_opaque_piece_percent": 29, "daylight_through_a_10_nm_film_percent": 32, "width_of_hyperbolic_range_eV": 0.0, "absorption_of_a_small_sphere_in_water_um2_per_um3": {"400 to 700 nm": 19, "700 to 1350 nm": 3.3}, "mean_interband_ε2_from_800_to_2500_nm": 30}, "ground_state": {"method": "r²SCAN", "program": "dft", "energy_above_hull_meV_per_atom": 98, "magnetic_order": "none"}, "notes_on_the_results": {"notes": ["The free electrons' plasma energy is 7.30 eV (7.2 along a, 7.6 along b and 7.1 along c). With the transitions between bands, the lowest plasmon lies at 14.83 eV, where the mean ε₁ rises through zero and ε₂, with the free electrons' part, is 1.4.", "Up to 8 eV, the mean ε₂ of the transitions between bands has a local peak of 37 at 1.3 eV. It is already over 1 at 0.3 eV, the lowest energy that is looked at, so no onset is given. A clear window, in which it stays under 1 just above the plasmon, is looked for only where the plasmon lies under 5 eV.", "At 633 nm, by axis, ε is −20 + 14i along a, −17 + 17i along b and −11 + 13i along c. Depending on the polarisation, it reflects 79% along a, 73% along b and 68% along c, a contrast of 11 points.", "The absorption of a small sphere of it in water has no strong, clear peak between 0.5 and 5 eV, but rises to 71 μm² per μm³ by 5 eV. The sphere's plasmon needs ε₁ near −3.5 and a small ε₂."]}, "run_times": {"this_property": ["r²SCAN single point with independent-particle optics (4 atoms, 1,078 k-points, 539-point k-mesh for the optics, 50 bands, k·p interpolation between the k-points): 29 s on 4 vCPUs (AMD EPYC)."]}}